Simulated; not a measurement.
{"formula": "NaCoS2", "space_group": "P-3m1", "property": "relaxed structure and formation energy", "method": {"name": "r²SCAN", "program": "dft", "known_error": "On compounds other than oxides and halides in our tests, it missed measured formation enthalpies by 0.06 eV per atom and volumes by 1.6% on average. Its competing phases and elements may have used any of our builds. Put on one zero, their energies agreed within 0.13 meV per atom in nine of ten, but about one magnetic run in fifty ended in another state."}, "notes": ["A learned potential took the relaxation's first steps, and DFT finished it. No distortion of lower symmetry was looked for, except any that an order of spins or orbitals brings, so the crystal may be unstable against one.", "The hull is built from a list of measured and predicted phases of these elements, in the same method. Most of those were relaxed by a learned potential and then loosely by DFT, which in a few left the potential's cell as it was.", "In our tests the cohesive energies of 22 transition metals missed by 0.4 eV per atom on average, and a compound carries its elements' errors in proportion.", "The formation energy is relative to bcc Na, ferromagnetic fcc Co (lower in r²SCAN than its usual form) and orthorhombic S₈.", "Our list of phases has no other structure of this formula, so none was compared.", "The gap in r²SCAN is typically 20 to 30% too narrow, by our tests."], "structure": {"cell": {"a": 3.425, "c": 6.354}, "sites": [["Na", "1a", 0, 0, 0], ["Co", "1b", 0, 0, 0.5], ["S", "2d", "1/3", "2/3", 0.3179]], "relaxed_in": "r²SCAN", "before_relaxation": {"source": "a calculated one, made by putting other elements into a structure from the Materials Project or the Crystallography Open Database and relaxing it with the learned potential PET-OMat", "space_group": "P-3m1", "cell": {"a": 3.458, "c": 6.334}, "sites": [["Na", "1a", 0, 0, 0], ["Co", "1b", 0, 0, 0.5], ["S", "2d", "1/3", "2/3", 0.322]]}}, "values": {"formation_energy_eV_per_atom": -0.837, "energy_above_hull_meV_per_atom": 0, "cohesive_energy_eV_per_atom": 3.77, "band_gap_eV": 1.24, "gap_is_direct": false, "least_direct_gap_eV": 1.39, "density_g_per_cm3": 3.76, "volume_Å3_per_atom": 16.14, "magnetic_order": "none", "dimensions_of_bonding": 3, "is_polar": false, "nearest_neighbours_Å": {"Co–S": 2.29, "Na–S": 2.83}, "neighbours": {"Na": "6 S at 2.83 Å", "Co": "6 S at 2.29 Å [CoS₆ octahedron, angles 83 to 97°]", "S": "3 Co at 2.29 Å and 3 Na at 2.83 Å"}, "shortest_distances_of_other_pairs_Å": {"Na–Co": 3.18, "Na–Na": 3.43, "Co–Co": 3.43}, "lowest_mixture_of_other_formulas": [{"formula": "Co3S4", "space_group": "Fd-3m", "share_of_atoms": 0.583, "formation_energy_eV_per_atom": -0.541, "structure_is_from": "the Materials Project"}, {"formula": "Na2S", "space_group": "Fm-3m", "share_of_atoms": 0.25, "formation_energy_eV_per_atom": -1.274, "structure_is_from": "the Materials Project"}, {"formula": "Na2S2", "space_group": "P6_3/mmc", "share_of_atoms": 0.167, "formation_energy_eV_per_atom": -1.007, "structure_is_from": "the Materials Project"}], "energy_above_that_mixture_meV_per_atom": -36}, "notes_on_the_results": {"notes": ["Through its 6 S, Na shares faces with 2 Co, edges with 6 Na, and corners with 12 Co. Through its 6 S, Co shares faces with 2 Na, edges with 6 Co, and corners with 12 Na.", "The relaxed crystal is itself among the listed phases, one built by analogy with a form of LiCoS₂.", "No lower state came from starting with parallel or opposed spins.", "The band gap is indirect, from a point near k = (0.02, 0.11, 0.48) to a point near k = (0.26, 0.01, 0.33). The least direct gap lies at a point near k = (0.23, 0.01, 0.33). Here k is in the reciprocal axes of the conventional cell."]}, "run_times": {"relaxation_and_ground_state": ["r²SCAN single point, 5 runs: from 4 s (4 atoms, 108 k-points, light settings) to 13 s (8 atoms, 288 k-points, spin-polarised, light settings) on 4 vCPUs (AMD EPYC), summing to 36 s.", "r²SCAN single point, 2 runs (8 atoms, 288 k-points, spin-polarised, light settings): 6 to 7 s each on 16 vCPUs (AMD EPYC).", "r²SCAN relaxation (4 atoms, 196 k-points, 6 steps): 6 s on 4 vCPUs (AMD EPYC).", "r²SCAN single point with band energies, 3 runs (4 atoms, 196 k-points): from 3 s (bands at 19 k-points) to 7 s (bands at 119 k-points) on 4 vCPUs (AMD EPYC), summing to 15 s.", "Together these used 7.3 vCPU-minutes."]}}